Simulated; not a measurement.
{"formula": "Cs4Ge(P2Se6)2", "space_group": "Pca2_1", "property": "relaxed structure and ground state", "method": {"name": "revPBE", "program": "dft", "in_general": "The crystal is relaxed with density functional theory in a plane-wave PAW code, using revPBE, a GGA functional, with spin. DFT starts from a learned potential's guess (PET-MAD or PET-OMat) where that lies near the starting structure, and from the starting structure too where the guess goes far. A few collinear magnetic orders are tried wherever a moment survives, and the relaxation keeps the starting symmetry unless such an order lowers it. All this is at 0 K, for perfectly ordered crystals, without zero-point energy, spin–orbit coupling, a Hubbard U or long-range dispersion forces."}, "values": {"volume_Å3_per_atom": 41.62, "density_g_per_cm3": 3.18, "formation_energy_eV_per_atom": -0.572, "band_gap_eV": 1.59, "least_direct_gap_eV": 1.59, "magnetic_order": "none"}, "structure": {"cell": {"a": 16.025, "b": 8.353, "c": 26.115}, "sites": [["Cs", "4a", 0.0428, 0.2015, 0], ["Cs", "4a", 0.1284, 0.299, 0.3986], ["Cs", "4a", 0.1784, 0.7075, 0.1134], ["Cs", "4a", 0.1666, 0.7006, 0.7757], ["Ge", "4a", 0.0688, 0.1815, 0.693], ["P", "4a", 0.0484, 0.7275, 0.3003], ["P", "4a", 0.0836, 0.2161, 0.8341], ["P", "4a", 0.0945, 0.3453, 0.5629], ["P", "4a", 0.1926, 0.1475, 0.5819], ["Se", "4a", 0.0094, 0.7496, 0.0192], ["Se", "4a", 0.0538, 0.9205, 0.2353], ["Se", "4a", 0.0527, 0.4916, 0.2661], ["Se", "4a", 0.0529, 0.4283, 0.6452], ["Se", "4a", 0.1064, 0.9793, 0.6314], ["Se", "4a", 0.0838, 0.9844, 0.8704], ["Se", "4a", 0.123, 0.4163, 0.8813], ["Se", "4a", 0.1402, 0.7899, 0.3569], ["Se", "4a", 0.2072, 0.2399, 0.1283], ["Se", "4a", 0.1569, 0.5477, 0.5283], ["Se", "4a", 0.1693, 0.2253, 0.7606], ["Se", "4a", 0.2212, 1.0154, 0.5133]], "relaxed_in": "revPBE", "starting_structure": "a measured one from the Crystallography Open Database", "before_relaxation": {"space_group": "Pca2_1", "cell": {"a": 14.327, "b": 7.62, "c": 24.63}, "sites": [["Cs", "4a", 0.0363, 0.2344, 0], ["Cs", "4a", 0.1244, 0.2697, 0.3919], ["Cs", "4a", 0.1746, 0.6824, 0.1248], ["Cs", "4a", 0.1786, 0.7171, 0.7658], ["Ge", "4a", 0.0769, 0.171, 0.6918], ["P", "4a", 0.0463, 0.7279, 0.3031], ["P", "4a", 0.0986, 0.227, 0.8364], ["P", "4a", 0.107, 0.3333, 0.557], ["P", "4a", 0.2048, 0.1121, 0.5775], ["Se", "4a", 0.016, 0.7567, 0.0166], ["Se", "4a", 0.0549, 0.942, 0.2383], ["Se", "4a", 0.0585, 0.4813, 0.2611], ["Se", "4a", 0.0685, 0.4373, 0.6419], ["Se", "4a", 0.1035, 0.9426, 0.6289], ["Se", "4a", 0.1048, 0.9812, 0.8769], ["Se", "4a", 0.1333, 0.4567, 0.8819], ["Se", "4a", 0.1405, 0.7816, 0.3674], ["Se", "4a", 0.1859, 0.1972, 0.1306], ["Se", "4a", 0.1874, 0.5293, 0.5173], ["Se", "4a", 0.1914, 0.2223, 0.7592], ["Se", "4a", 0.2369, 0.982, 0.5041]]}}, "measured": ["The calculation began from the structure of COD 4119043 (Morris et al., Journal of the American Chemical Society, 2012, doi:10.1021/ja309386e)."], "notes_on_the_results": {"notes": ["Relaxed Cs₄Ge(P₂Se₆)₂: space group Pca2_1, 84 atoms in the primitive cell, 41.62 Å³ per atom, 3.18 g/cm³", "Neighbours: Cs1 has 7 Se at 3.81 to 4.45 Å [3 more Se at 4.62 to 4.75 Å]. Cs2 has 8 Se at 3.87 to 4.39 Å [1 more Se at 4.70 Å]. Cs3 has 8 Se at 3.68 to 4.49 Å [1 more Se at 4.82 Å]. Cs4 has 8 Se at 3.67 to 4.53 Å [3 more Se at 4.83 to 4.96 Å]. Ge has 4 Se (2 at 2.41 and 2 at 2.42 Å) [GeSe₄ tetrahedron, angles 105 to 117°]. P1, P2, P3 and P4 have 3 Se at 2.15 to 2.36 Å and 1 P at 2.33 to 2.34 Å. Se1, Se6, Se7, Se10 and Se12 have 1 P at 2.15 to 2.17 Å and 3 Cs at 3.67 to 4.21 Å. Se2 has 1 P at 2.34 Å, 1 Ge at 2.41 Å (P–Se–Ge 93°) and 1 Cs at 4.16 Å. Se3 has 1 P at 2.16 Å and 2 Cs at 3.87 and 4.00 Å. Se4 has 1 P at 2.35 Å, 1 Ge at 2.42 Å (P–Se–Ge 101°) and 2 Cs at 3.96 and 4.48 Å. Se5 has 1 P at 2.36 Å, 1 Ge at 2.41 Å (P–Se–Ge 95°) and 3 Cs (1 at 4.16, 1 at 4.45 and 1 at 4.53 Å). Se8 and Se9 have 1 P at 2.15 to 2.16 Å and 3 Cs at 3.83 to 4.49 Å. Se11 has 1 P at 2.36 Å, 1 Ge at 2.42 Å (P–Se–Ge 102°) and 2 Cs at 3.99 and 4.40 Å. The shortest Cs–P distance is 4.30 Å.", "DFT ends in this structure from a learned potential's guess, which lay near the starting structure.", "Formation energy: −0.572 eV per atom, from bcc Cs (space group Im-3m), Ge (space group Fd-3m), black P (space group Cmce; measured enthalpies usually start from red P or else from white P, which lies higher) and trigonal Se (space group P3_121).", "Magnetism: no moments survive from a start with parallel spins.", "Band gap (revPBE): 1.59 eV, direct, at Γ."]}, "run_times": {"this_calculation": ["The learned potential PET-MAD, first guess at the structure, which DFT may not use (84 atoms): 18 s on 4 vCPUs (Intel Xeon).", "revPBE single point (84 atoms, 6 k-points, spin-polarised): 2.4 min on 16 vCPUs (AMD EPYC).", "revPBE relaxation, 3 runs (84 atoms): from 76 s (4 k-points, 2 steps) to 5.1 min (6 k-points, 12 steps) on 16 vCPUs, summing to 8.2 min.", "revPBE single point with band energies, 2 runs (84 atoms, 4 k-points): 1.7 min (bands at 8 k-points) and 1.9 min (bands at 16 k-points) on 16 vCPUs (AMD EPYC).", "Together these used 3.8 vCPU-hours."]}}